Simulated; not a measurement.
{"formula": "VAs2", "space_group": "C2/m", "property": "vacancy", "of": {"defect": "As vacancy", "site": ["As", "4i", 0.1475, 0, 0.5345], "charge": 0}, "method": {"name": "r²SCAN supercell, relaxed in a fixed cell", "program": "dft", "known_error": "In 25 pure metals the vacancy's energy was 0.3 eV from the measured one on average and up to 1.1 eV off; no alloy or metallic compound was checked, and of magnetic compounds only two oxides, whose O vacancies were 0.3 and 0.9 eV too high."}, "notes": ["It is in a supercell of 54 atoms that repeats every 9.4 Å.", "An element's sites are numbered in the order in which the structure lists them."], "caution": "Some of these results are doubtful; see the notes after them.", "values": {"formation_energy_with_its_atom_put_in_its_element_eV": 1.98, "the_same_with_no_atom_moved_eV": 2.2, "element_as": "black As (space group Cmce, not its usual form)", "change_of_net_moment_muB": null}, "structure": {"cell": {"a": 9.031, "b": 3.284, "c": 7.473, "beta": 119.94}, "sites": [["V", "4i", 0.1546, 0, 0.1946], ["As", "4i", 0.1475, 0, 0.5345], ["As", "4i", 0.4038, 0, 0.1039]], "relaxed_in": "r²SCAN", "starting_structure": "a calculated one from the Materials Project"}, "ground_state": {"method": "r²SCAN", "program": "dft", "energy_above_hull_meV_per_atom": 7, "magnetic_order": "none"}, "notes_on_the_results": {"notes": ["Of the sites that DFT relaxed, the cheapest is As1.", "Relaxing moves the nearest atoms: 3 As by 0.14 Å inwards on average; 3 V by 0.07 Å outwards on average.", "A learned potential (PET-OMat) gave DFT its first guesses, and found no other low minimum by pushing the atoms around this vacancy. Also relaxed: As2, 0.12 eV higher (its largest move is As's 0.23 Å).", "It came out with a moment of 1.4 μB, which isn't settled, since r²SCAN gives false moments to some non-magnetic metals.", "The crystal lies above a mixture that has elemental As, so As's chemical potential in it may be above the element's, which would raise the energy by as much."]}, "run_times": {"this_property": ["The learned potential PET-OMat, relaxations of a supercell with a vacancy (53 atoms, 2 defect positions): 33 s on 16 vCPUs (AMD EPYC).", "r²SCAN relaxation in a fixed cell, 5 runs (3×3×3 k-mesh): from 45 s (54 atoms, 5 steps) to 15 min (53 atoms, spin-polarised, 10 steps) on 16 vCPUs, summing to 25 min.", "r²SCAN single point, 9 runs: from 41 s (6 atoms, 1,620 k-points) to 15 min (53 atoms, 180 k-points, spin-polarised) on 16 vCPUs, summing to 40 min.", "r²SCAN single point (6 atoms, 243 k-points): 20 s on 4 vCPUs (Intel Xeon).", "Together these used 17 vCPU-hours.", "Its runs, timed or not, include those on the perfect crystal, but not any shared ones behind its element's energy."]}}